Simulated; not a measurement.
{"formula": "BiMnO3", "space_group": "C2/c", "property": "band gap and magnetic moments under pressure", "method": {"name": "r²SCAN+U (U = 1.7 eV on Mn), from cells of slightly less and more volume with the shape and atoms relaxed, at 0 K", "program": "dft", "known_error": "In our tests of r²SCAN on nine mostly stiff crystals without moments, the gap's dE/d ln V was on average 1.0 eV from the measured one and its dE/dP 7 meV per GPa, though a soft crystal's error per GPa can be many times that, and those tests say nothing of a magnet's slopes."}, "notes": ["The remaining notes are on the crystal's structure and ground state.", "The ground state's two gaps alone don't show whether spin–orbit coupling has inverted the bands.", "In our tests on oxides, the gap in r²SCAN with a U missed measured ones by 0.5 eV on average, and was about as often too wide as too narrow.", "r²SCAN+U can choose the wrong magnetic order, or give one to a crystal that really has none."], "caution": "Some of these results are doubtful; see the notes after them.", "values": {"gap_slope_with_pressure_meV_per_GPa": -58.4, "gap_slope_with_log_volume_eV": 5.93, "least_direct_gap_slope_with_log_volume_eV": 5.6, "log_moment_slope_with_log_volume": 0.14, "hydrostatic_bulk_modulus_GPa": 102}, "structure": {"cell": {"a": 9.582, "b": 5.634, "c": 9.891, "beta": 110.74}, "sites": [["Bi", "8f", 0.1366, 0.2163, 0.626], ["Mn", "4c", 0.25, 0.25, 0], ["Mn", "4e", 0, 0.2131, 0.25], ["O", "8f", 0.0981, 0.173, 0.0813], ["O", "8f", 0.1465, 0.4323, 0.3685], ["O", "8f", 0.147, 0.0455, 0.8358]], "relaxed_in": "r²SCAN+U (U = 1.7 eV on Mn)", "starting_structure": "a calculated one from the Materials Project"}, "ground_state": {"method": "r²SCAN+U", "program": "dft", "energy_above_hull_meV_per_atom": 23, "band_gap_eV": 0.31, "band_gap_with_spin_orbit_eV": 0.3, "magnetic_order": "ferromagnetic"}, "notes_on_the_results": {"notes": ["With 1% less and more volume (steps of 0.01 in ln V), and the shape and atoms relaxed, in the same magnetic order, the pressure changes by +1.05 and −0.98 GPa, which is a bulk modulus of 102 GPa. Each 1% of volume changes a by 0.32%, b by 0.47% and c by 0.29%, and the angles too.", "The r²SCAN+U gap changes by −60 meV when squeezed and by +59 meV when stretched, so dE/d ln V is 5.93 eV and dE/dP is −58.4 meV per GPa.", "The least direct gap changes by −56 meV when squeezed and by +55 meV when stretched, so its dE/d ln V is 5.60 eV and its dE/dP is −55.1 meV per GPa.", "The integral of the spin density's size, which is 0.85 μB per atom, changes by −0.14% when squeezed and by +0.14% when stretched, so d ln m/d ln V is 0.14. The net moment doesn't change.", "Spin–orbit coupling may invert the bands, and these values, which leave it out, could then be far off."]}, "run_times": {"this_property": ["r²SCAN+U relaxation in a fixed cell, 7 runs (20 atoms, 160 k-points, spin-polarised): from 18 s (1 step) to 65 s (6 steps) on 16 vCPUs (AMD EPYC), summing to 5.1 min.", "r²SCAN+U single point with band energies, 3 runs (20 atoms, 160 k-points, bands at 64 k-points, spin-polarised): 17 to 29 s each on 16 vCPUs (AMD EPYC), summing to 68 s.", "Together these used 1.7 vCPU-hours."]}}